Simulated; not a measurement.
{"formula": "Zr(HPO4)2", "space_group": "I4_1cd", "property": "Bader charges", "method": {"name": "r²SCAN, with Bader's analysis of the density", "program": "our DFT code", "known_error": "In our tests on over 100 crystals, our DFT code's and VASP's mean charges of an element differed by 0.01 e in the median, and by about 0.3 e at most, in perchlorates, where our DFT code's match a calculation with all the electrons."}, "notes": ["Sites are numbered by element in the order of the structure's list, and are given only where an element's atoms differ by 0.05 e or more.", "A Bader charge is not an oxidation state: in a salt it's usually smaller, and in an alloy it also counts how the atoms share the space.", "Our own script averages the atoms' charges, and gives any maximum of the density on a bond between two like atoms of a non-metal or metalloid to those atoms.", "The remaining notes are on the crystal's structure and ground state.", "The gap in r²SCAN is typically 20 to 30% too narrow, by our tests."], "values": {"mean_charges_e": {"Zr": 2.84, "H": 0.65, "P": 3.91, "O": -1.5}, "charges_of_unlike_sites_e": {"O1": -1.52, "O2": -1.52, "O3": -1.52, "O4": -1.43}, "mean_basin_volumes_Å3": {"Zr": 9.9, "H": 2.2, "P": 2.8, "O": 17.7}}, "structure": {"cell": {"a": 11.334, "c": 10.802}, "sites": [["Zr", "8a", 0, 0, 0], ["H", "16b", 0.2065, 0.2366, 0.3417], ["P", "16b", 0.0393, 0.1963, 0.2528], ["O", "16b", 0.0053, 0.1293, 0.865], ["O", "16b", 0.0173, 0.3177, 0.7475], ["O", "16b", 0.0199, 0.1293, 0.1333], ["O", "16b", 0.1789, 0.21, 0.261]], "relaxed_in": "r²SCAN", "starting_structure": "a measured one from the Crystallography Open Database"}, "ground_state": {"method": "r²SCAN", "program": "our DFT code", "energy_above_hull_meV_per_atom": 2, "magnetic_order": "none"}, "notes_on_the_results": {"notes": ["The basins leave out 7% of the cell, where the density is under 0.001 electrons per bohr³."]}, "run_times": {"this_property": ["Our DFT code, r²SCAN single point with Bader charges (52 atoms, 4×4×4 k-mesh): 29 s on 16 vCPUs (AMD EPYC)."]}}